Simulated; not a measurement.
{"formula": "C10H24N2O2", "space_group": "P2_1", "property": "band gap", "method": {"name": "HSE06, without phonons or spin–orbit coupling, but for the values that name the coupling", "program": "dft", "known_error": "In our tests on crystals of molecules or rare-gas atoms, HSE06's gap was 2 to 4.6 eV narrower than our G₀W₀'s and 3.8 narrower than one measured band gap, though 0.3 above one edge of absorption."}, "notes": ["HSE06's band edges were sought on its k-mesh, at points where the ground state's bands lie at or near their edges, and where its own levels pointed to a narrower gap. So a place that symmetry doesn't fix is usually taken from those bands, and is only rough.", "Coordinates of k are in the reciprocal axes of the conventional cell."], "values": {"band_gap_eV": 6.25, "gap_type": "indirect", "valence_top_at": "near k = (0.06, 0.42, −0.25)", "conduction_bottom_at": "zone-boundary point k = (0, 0, 0.5)", "least_direct_gap_eV": 6.32, "least_direct_gap_at": "zone-boundary point k = (0, 0, 0.5)", "band_gap_with_spin_orbit_eV": 6.25}, "structure": {"cell": {"a": 6.976, "b": 7.939, "c": 10.134, "beta": 95.12}, "sites": [["C", "2a", -0.0078, -0.0042, 0.0728], ["C", "2a", 0.05, 0.1376, 0.2971], ["C", "2a", 0.0799, 0.6252, 0.8321], ["C", "2a", 0.2006, 0.6112, 0.5492], ["C", "2a", 0.225, 0.2448, 0.2754], ["C", "2a", 0.2728, 0.6841, 0.4243], ["C", "2a", 0.3336, 1, 0.7634], ["C", "2a", 0.461, 0.2986, 0.7777], ["C", "2a", 0.4681, 0.3281, 0.9267], ["C", "2a", 0.4957, 0.6148, 0.2552], ["H", "2a", 0.0581, 0.2247, 0.482], ["H", "2a", -0.0129, 0.8686, 0.1141], ["H", "2a", 0.0987, 0.0096, 0.3269], ["H", "2a", 0.0953, 0.4962, 0.0221], ["H", "2a", 0.0897, 0.7498, 0.8788], ["H", "2a", 0.1408, 0.0205, 0.0526], ["H", "2a", 0.1248, 0.923, 0.6366], ["H", "2a", 0.1527, 0.4808, 0.5305], ["H", "2a", 0.1586, 0.6772, 0.3428], ["H", "2a", 0.1724, 0.3704, 0.2442], ["H", "2a", 0.2258, 0.5919, 0.8109], ["H", "2a", 0.3004, 0.1911, 0.1944], ["H", "2a", 0.308, 0.8177, 0.4421], ["H", "2a", 0.3219, 0.6077, 0.6252], ["H", "2a", 0.2878, 1.0183, 0.8632], ["H", "2a", 0.3199, 0.3321, 0.7287], ["H", "2a", 0.3557, 0.2585, 0.9718], ["H", "2a", 0.3921, 0.3793, 0.3998], ["H", "2a", 0.3756, 0.5727, 0.1852], ["H", "2a", 0.3797, 0.8686, 0.7559], ["H", "2a", 0.3931, 0.7877, 0.0246], ["H", "2a", 0.4501, 0.4611, 0.9503], ["H", "2a", 0.4338, 0.8811, 0.2636], ["H", "2a", 0.4474, 0.1149, 0.5443], ["O", "2a", 0.1794, 1.0344, 0.6663], ["O", "2a", 0.3499, 0.2572, 0.3922], ["N", "2a", 0.0464, 0.7151, 0.5949], ["N", "2a", 0.4386, 0.5862, 0.3892]], "relaxed_in": "r²SCAN+rVV10", "starting_structure": "a measured one from the Crystallography Open Database"}, "ground_state": {"method": "r²SCAN+rVV10", "program": "dft", "energy_above_hull_meV_per_atom": 105, "band_gap_eV": 5.17, "magnetic_order": "none"}, "notes_on_the_results": {"notes": ["Spin–orbit coupling doesn't change the gap in r²SCAN on this structure, and so is taken not to change HSE06's.", "The remaining notes are on the crystal's structure and ground state.", "Its volume ends 9% smaller than in the measured structure from which it began. The calculation leaves out thermal and zero-point expansion."]}, "run_times": {"this_property": ["HSE06 single point with band energies (76 atoms, 12 k-points, bands at 7 k-points): 31 s on 16 vCPUs (AMD EPYC).", "r²SCAN single point, 2 runs (76 atoms): 18 s (24 k-points) and 25 s (72 k-points) on 16 vCPUs (Intel Xeon).", "r²SCAN single point with band energies, 2 runs (76 atoms, 24 k-points): 23 s (bands at 53 k-points) and 29 s (bands at 26 k-points) on 16 vCPUs.", "r²SCAN+SOC single point with band energies (76 atoms, 24 k-points, with a search for the band edges over many further k-points): 80 s on 16 vCPUs (AMD EPYC).", "Together these used 55 vCPU-minutes.", "Of these, the runs added for a study of the band edges with spin–orbit coupling (methods run: r²SCAN, r²SCAN+SOC) used 47 vCPU-minutes.", "A calculation may also rest on runs that weren't added for it."]}}